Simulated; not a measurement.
{"formula": "DyCuGe", "space_group": "P6_3mc", "property": "electric field gradients and quadrupole couplings", "method": {"name": "r²SCAN", "program": "our DFT code", "known_error": "In our tests on 74 crystals, 83 quadrupole couplings of various elements lay typically 10% from the measured ones, and within 25% four times in five, though small ones can be far off."}, "notes": ["The gradients are for atoms at rest. Vzz is the tensor's principal value of largest size. A coupling is the size of eQVzz/h, for the isotope's tabulated quadrupole moment Q (Stone, IAEA, INDC(NDS)-0833, 2021).", "In our tests on five metals of lanthanides with 4f in the core, each relaxed in both codes, our DFT code's and VASP's gradients at atoms other than the lanthanide and Pt differed by up to a quarter, and small ones and their asymmetries by more.", "Any hyperfine field from the 4f moments of Dy is left out.", "The remaining notes are on the crystal's structure and ground state.", "Dy is calculated as trivalent, with its 4f electrons held in the core, so their moment and levels are left out. Its PAW file is pslibrary's, regenerated with an added f projector that was set by agreement with VASP."], "caution": "Some of these results are doubtful; see the notes after them.", "values": {"sites": {"Dy": {"Vzz_1e21_V_per_m2": null}, "Cu": {"Vzz_1e21_V_per_m2": 5.32, "asymmetry": 0.0, "Vzz_axis": "along c", "isotope": "63Cu", "quadrupole_coupling_size_MHz": 28.3, "highest_NQR_line_MHz": 14.1}, "Ge": {"Vzz_1e21_V_per_m2": 2.78, "asymmetry": 0.0, "isotope": "73Ge", "quadrupole_coupling_size_MHz": 13.2, "highest_NQR_line_MHz": 2.2}}}, "structure": {"cell": {"a": 4.212, "c": 7.305}, "sites": [["Dy", "2a", 0, 0, 0], ["Cu", "2b", "1/3", "2/3", 0.2231], ["Ge", "2b", "1/3", "2/3", 0.7708]], "relaxed_in": "r²SCAN", "starting_structure": "a calculated one from the Materials Project"}, "ground_state": {"method": "r²SCAN", "program": "our DFT code", "energy_above_hull_meV_per_atom": 0, "magnetic_order_without_4f_moments": "none"}, "notes_on_the_results": {"notes": ["In 10²¹ V/m², Vzz comes out as −2.38 (asymmetry 0.00) at Dy. That isn't given as a value, since the 4f electrons are frozen as a round shell, which leaves out their own gradient.", "By Löwdin's projections, Cu's d orbitals hold 9.70 electrons, and dxy + dx²−y² − (dxz + dyz)/2 − dz² is −0.06, with z along the axis of Vzz. These counts move charge from anions to cations, so they compare only between sites with like neighbours, and to about 0.03 electron. A positive imbalance makes Vzz more positive, but uneven p orbitals, which aren't counted, often outweigh it.", "At Ge, a coarser mesh of k-points may change the gradient by up to a quarter, or by 0.04 × 10²¹ V/m² where it is small."]}, "run_times": {"this_property": ["Our DFT code, r²SCAN single point with electric field gradients, 2 runs (6 atoms): 33 s (2,025 k-points) and 62 s (3,971 k-points) on 4 vCPUs (AMD EPYC).", "Our DFT code, r²SCAN single point (6 atoms, 1,008 k-points): 27 s on 4 vCPUs (AMD EPYC).", "Together these used 8.1 vCPU-minutes."]}}